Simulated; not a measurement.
{"material": "Rh₂P on ZnO(000-1)", "family": "contacts to zinc oxide and gallium oxide", "design": {"semiconductor": "ZnO", "face": "(000-1)", "contact": "Rh2P"}, "name": "Rh₂P on ZnO(000-1)", "semiconductor": "ZnO", "semiconductor_face": "(000-1)", "contact": "Rh2P", "contact_structure": "relaxed from COD 1539071", "contact_space_group": "Fm-3m", "spin": "none, so any magnetic order is left out", "terminating_element": null, "segregated_element": null, "method": "Periodic cells of alternating semiconductor and contact, each with two interfaces and its own orientation of the contact, which takes the strain. The learned potential PET-MAD chose each cell's endings and arrangement. Our DFT code then relaxed all but the semiconductor's middle in r²SCAN (PAW, 480 eV). A barrier joins r²SCAN's Fermi level to the bulk's HSE06 band edges through the electrostatic potential in that middle, with spin–orbit coupling in the valence edge. It is the named face's, and the interface energy is the mean of that face's and the opposite one's. The interface energy is against the bulk semiconductor and the strained contact, whose strain energy is the learned potential's, at the chemical potentials given, which are in the middle of any range that is left free, and against the pure element for any added atoms. That with no reservoir has each cell at the potentials that favour it least, of those that the two crystals allow. A relaxation has settled once its forces are under 0.12 eV/Å and the next step promises under 0.03 eV, or once they are under 0.35 eV/Å and two steps have gained under 0.03 eV.", "check_against_measurements": {"summary": "This method failed its comparison with measurements on such contacts. Against published electron barriers of 28 contacts on ZnO and β-Ga₂O₃, it was 0.57 eV off (root mean square), and 0.28 eV too low on average. The difference between two contacts was 0.75 eV off, which is worse than the 0.25 eV of predicting none, as it makes barriers vary with the metal far more than measured ones do. Compounds and interface energies are unchecked. That comparison came before the search was made to favour stoichiometric faces, and a rerun of most of its cases was still worse than predicting none. The calculated gaps of ZnO and β-Ga₂O₃ are only 2.50 and 4.19 eV, against a measured 3.35 (as quoted in Allen's thesis, University of Canterbury, 2008) and 4.88 (as quoted by Mock et al., Physical Review B 96, 245205, 2017), so hole barriers are probably too low. So these values are this method's, and aren't known to be a real contact's.", "properties": {}}, "notes": ["with one cell, the barrier is that of the arrangement found, and another search could give a different one", "on this polar face the barrier is rough, as the potential's slope in the semiconductor's middle is followed in a straight line to the face", "every interface is clean and at 0 K; the search lets the outer 3 to 4 Å of each crystal mix, which for a reactive metal can take up most or all of the contact, as that may be only 11 Å thick", "the search is short and can miss the lowest arrangement, and the barriers have no image lowering or band bending", "the k-mesh is shifted to leave out the zone's centre, so states at a band's very edge aren't sampled; a negative barrier means that the Fermi level lies in the band, and its size is rough", "VASP supplied the band edges' small steps from the k-mesh to the true extrema, and the spin–orbit shift", "in choosing the cells, any more or less O than a stoichiometric face has was priced at whichever end of the semiconductor's range of chemical potentials favours it least", "the search could add or remove outer atoms, so the element that meets the contact needn't be the one that usually ends this face"], "electron_barrier_eV": 0.81, "hole_barrier_eV": 1.69, "hse06_band_gap_eV": 2.5, "interface_energy_J_per_m2": 1.44, "interface_energy_with_no_reservoir_J_per_m2": 2.11, "values_are": "means over the cells", "cells_without_a_result": 0, "barrier_standard_error_eV": 0.27, "barrier_standard_error_is": "from the 0.27 eV by which such a contact's cells usually scatter", "chemical_potentials_against_the_elements_eV": {"Zn": -1.64, "O": -1.64, "Rh": -0.63, "P": -1.27}, "cells": [{"contact_face": "(100)", "contact_strains_percent": [1.9, -2.0], "area_angstrom2": 45.4, "formula": "O45P15Rh24Zn45", "electron_barrier_eV": 0.81, "hole_barrier_eV": 1.69, "interface_energy_J_per_m2": 1.44, "rough_electron_barrier_at_the_opposite_face_eV": -0.57, "k_mesh": [6, 4, 1], "largest_force_eV_per_angstrom": 0.048, "relaxation_settled": true, "thickest_mixed_layer_angstrom": 0.0, "contact_atoms": 39, "contact_atoms_over_3.6_angstrom_from_the_semiconductors": 26, "structure_from_the_learned_potential": {"lattice_angstrom": [[4.858, 2.805, 0.0], [-6.478, 5.61, 0.0], [2.161, -1.12, 36.58]], "species": ["P", "P", "P", "Rh", "Rh", "Rh", "Rh", "Rh", "Rh", "P", "P", "P", "Zn", "Zn", "Zn", "Zn", "Zn", "O", "O", "O", "O", "O", "Zn", "Zn", "Zn", "Zn", "Zn", "O", "O", "O", "O", "O", "Zn", "Zn", "Zn", "Zn", "Zn", "O", "O", "O", "O", "O", "Zn", "Zn", "Zn", "Zn", "Zn", "O", "O", "O", "O", "O", "Zn", "Zn", "Zn", "Zn", "Zn", "O", "O", "O", "O", "O", "Zn", "Zn", "Zn", "Zn", "Zn", "O", "O", "O", "O", "O", "Zn", "Zn", "Zn", "Zn", "Zn", "O", "O", "O", "O", "O", "Zn", "Zn", "Zn", "Zn", "Zn", "O", "O", "O", "O", "O", "Zn", "Zn", "Zn", "Zn", "O", "O", "O", "O", "O", "Zn", "P", "P", "P", "Rh", "Rh", "Rh", "Rh", "Rh", "Rh", "P", "P", "P", "Rh", "Rh", "Rh", "Rh", "Rh", "Rh", "P", "P", "P", "Rh", "Rh", "Rh", "Rh", "Rh", "Rh"], "cartesian_positions_angstrom": [[-3.714, 7.207, -15.654], [0.088, 6.266, -15.589], [-1.01, 2.554, -15.598], [-1.83, 6.736, -14.249], [3.298, 3.463, -14.264], [-4.254, 5.338, -14.221], [0.874, 2.063, -14.23], [-0.453, 4.419, -14.133], [-2.878, 3.008, -14.135], [-6.171, 5.794, -13.039], [1.457, 3.898, -12.959], [-2.37, 4.918, -12.955], [-3.198, 5.601, -10.793], [1.625, 2.862, -10.794], [-6.418, 5.654, -10.73], [-1.691, 2.802, -10.648], [-0.05, 5.565, -10.643], [-4.758, 6.614, -10.151], [-1.603, 6.584, -10.101], [3.275, 3.753, -10.102], [-0.067, 3.707, -10.096], [-3.311, 3.714, -10.095], [1.644, 0.956, -8.145], [3.245, 3.738, -8.102], [-1.625, 6.561, -8.101], [-3.259, 3.746, -8.079], [-0.011, 3.728, -8.081], [-0.016, 5.603, -7.516], [-1.638, 2.805, -7.515], [0.025, 0.022, -7.531], [-3.237, 5.617, -7.519], [1.621, 2.814, -7.519], [-3.241, 5.615, -5.516], [-1.625, 2.804, -5.511], [-0.006, 5.61, -5.511], [0.006, 0.007, -5.527], [1.62, 2.805, -5.517], [1.62, 0.94, -4.918], [-3.243, 3.744, -4.922], [-1.622, 6.553, -4.923], [3.241, 3.739, -4.923], [-0.002, 3.74, -4.922], [1.619, 0.935, -2.929], [-3.239, 3.74, -2.929], [-1.619, 6.545, -2.929], [3.239, 3.74, -2.929], [0.0, 3.74, -2.929], [-3.239, 5.61, -2.296], [-1.619, 2.805, -2.296], [0.0, 5.61, -2.296], [0.0, 0.0, -2.296], [1.619, 2.805, -2.296], [-3.239, 5.61, -0.316], [-1.619, 2.805, -0.316], [0.0, 5.61, -0.316], [0.0, 0.0, -0.316], [1.619, 2.805, -0.316], [1.619, 0.935, 0.316], [-3.239, 3.74, 0.316], [-1.619, 6.545, 0.316], [3.239, 3.74, 0.316], [0.0, 3.74, 0.316], [1.619, 0.935, 2.296], [-3.239, 3.74, 2.296], [-1.619, 6.545, 2.296], [3.239, 3.74, 2.296], [0.0, 3.74, 2.296], [-3.239, 5.61, 2.929], [-1.619, 2.805, 2.929], [0.0, 5.61, 2.929], [0.0, 0.0, 2.929], [1.619, 2.805, 2.929], [-3.251, 5.609, 4.911], [-1.612, 2.795, 4.914], [0.006, 5.597, 4.9], [-0.011, -0.006, 4.911], [1.621, 2.812, 4.901], [1.606, 0.945, 5.535], [-3.242, 3.737, 5.506], [-1.613, 6.531, 5.525], [3.234, 3.729, 5.544], [0.009, 3.739, 5.546], [-1.6, 6.502, 7.491], [-3.158, 3.694, 7.485], [-0.029, 3.695, 7.53], [3.216, 3.794, 7.541], [1.57, 0.97, 7.502], [-3.272, 5.594, 8.04], [-1.655, 8.378, 8.097], [-1.604, 2.805, 8.126], [0.056, 5.596, 8.162], [1.62, 2.832, 8.243], [-3.419, 5.712, 9.953], [-1.598, 8.307, 10.035], [0.06, 5.545, 10.06], [1.524, 2.721, 10.18], [1.479, 0.91, 10.621], [-1.658, 6.356, 10.471], [0.198, 3.868, 11.177], [3.3, 3.106, 11.223], [-3.768, 4.133, 11.219], [-1.618, 6.095, 12.318], [-0.061, 3.735, 12.762], [-3.932, 4.542, 12.753], [3.498, 2.928, 12.783], [-5.875, 5.14, 13.958], [-3.467, 6.53, 13.972], [-2.038, 4.209, 14.014], [-0.7, 1.906, 14.046], [0.357, 5.599, 14.068], [1.715, 3.29, 14.115], [1.15, 1.406, 15.461], [-1.566, 6.104, 15.462], [-2.599, 2.348, 15.504], [0.343, 5.625, 16.835], [-0.727, 1.883, 16.862], [-3.444, 6.556, 16.807], [1.696, 3.284, 16.881], [-5.871, 5.155, 16.798], [-2.082, 4.224, 16.823], [-3.977, 4.685, 18.191], [-0.193, 3.758, 18.231], [3.582, 2.82, 18.219], [-2.088, 4.216, 19.578], [1.699, 3.289, 19.635], [-5.863, 5.158, 19.553], [-0.731, 1.886, 19.626], [-3.44, 6.556, 19.566], [0.349, 5.623, 19.575]]}, "structure_relaxed_in_r2scan": {"lattice_angstrom": [[4.858, 2.805, 0.0], [-6.478, 5.61, 0.0], [2.155, -1.125, 36.607]], "species": ["P", "P", "P", "Rh", "Rh", "Rh", "Rh", "Rh", "Rh", "P", "P", "P", "Zn", "Zn", "Zn", "Zn", "Zn", "O", "O", "O", "O", "O", "Zn", "Zn", "Zn", "Zn", "Zn", "O", "O", "O", "O", "O", "Zn", "Zn", "Zn", "Zn", "Zn", "O", "O", "O", "O", "O", "Zn", "Zn", "Zn", "Zn", "Zn", "O", "O", "O", "O", "O", "Zn", "Zn", "Zn", "Zn", "Zn", "O", "O", "O", "O", "O", "Zn", "Zn", "Zn", "Zn", "Zn", "O", "O", "O", "O", "O", "Zn", "Zn", "Zn", "Zn", "Zn", "O", "O", "O", "O", "O", "Zn", "Zn", "Zn", "Zn", "Zn", "O", "O", "O", "O", "O", "Zn", "Zn", "Zn", "Zn", "O", "O", "O", "O", "O", "Zn", "P", "P", "P", "Rh", "Rh", "Rh", "Rh", "Rh", "Rh", "P", "P", "P", "Rh", "Rh", "Rh", "Rh", "Rh", "Rh", "P", "P", "P", "Rh", "Rh", "Rh", "Rh", "Rh", "Rh"], "cartesian_positions_angstrom": [[-3.715, 7.208, -15.687], [0.085, 6.266, -15.615], [-1.004, 2.558, -15.628], [-1.834, 6.732, -14.269], [3.302, 3.465, -14.303], [-4.255, 5.335, -14.256], [0.88, 2.066, -14.255], [-0.446, 4.427, -14.138], [-2.866, 3.009, -14.14], [-6.172, 5.794, -13.055], [1.468, 3.892, -12.958], [-2.379, 4.923, -12.948], [-3.194, 5.598, -10.803], [1.632, 2.854, -10.807], [-6.416, 5.648, -10.744], [-1.696, 2.798, -10.659], [-0.051, 5.552, -10.667], [-4.754, 6.608, -10.156], [-1.597, 6.581, -10.108], [3.279, 3.748, -10.108], [-0.066, 3.695, -10.104], [-3.316, 3.706, -10.103], [1.644, 0.953, -8.162], [3.247, 3.737, -8.117], [-1.62, 6.558, -8.117], [-3.26, 3.742, -8.099], [-0.009, 3.726, -8.1], [-0.014, 5.599, -7.506], [-1.637, 2.804, -7.508], [0.026, 0.018, -7.525], [-3.236, 5.614, -7.515], [1.623, 2.81, -7.515], [-3.239, 5.614, -5.525], [-1.624, 2.804, -5.517], [-0.005, 5.609, -5.517], [0.008, 0.007, -5.533], [1.622, 2.805, -5.524], [1.622, 0.938, -4.912], [-3.242, 3.743, -4.914], [-1.621, 6.552, -4.916], [3.242, 3.738, -4.916], [-0.001, 3.738, -4.914], [1.619, 0.935, -2.929], [-3.239, 3.74, -2.929], [-1.619, 6.545, -2.929], [3.239, 3.74, -2.929], [0.0, 3.74, -2.929], [-3.239, 5.61, -2.296], [-1.619, 2.805, -2.296], [0.0, 5.61, -2.296], [0.0, 0.0, -2.296], [1.619, 2.805, -2.296], [-3.239, 5.61, -0.316], [-1.619, 2.805, -0.316], [0.0, 5.61, -0.316], [0.0, 0.0, -0.316], [1.619, 2.805, -0.316], [1.619, 0.935, 0.316], [-3.239, 3.74, 0.316], [-1.619, 6.545, 0.316], [3.239, 3.74, 0.316], [0.0, 3.74, 0.316], [1.619, 0.935, 2.296], [-3.239, 3.74, 2.296], [-1.619, 6.545, 2.296], [3.239, 3.74, 2.296], [0.0, 3.74, 2.296], [-3.239, 5.61, 2.929], [-1.619, 2.805, 2.929], [0.0, 5.61, 2.929], [0.0, 0.0, 2.929], [1.619, 2.805, 2.929], [-3.251, 5.615, 4.918], [-1.609, 2.797, 4.919], [0.006, 5.597, 4.901], [-0.006, -0.004, 4.918], [1.621, 2.811, 4.905], [1.606, 0.948, 5.544], [-3.241, 3.738, 5.494], [-1.61, 6.532, 5.524], [3.235, 3.728, 5.535], [0.011, 3.74, 5.541], [-1.592, 6.505, 7.492], [-3.162, 3.696, 7.473], [-0.025, 3.698, 7.531], [3.217, 3.792, 7.536], [1.571, 0.977, 7.52], [-3.264, 5.591, 8.022], [-1.658, 8.378, 8.095], [-1.605, 2.807, 8.106], [0.063, 5.594, 8.167], [1.622, 2.842, 8.246], [-3.389, 5.706, 9.939], [-1.588, 8.309, 10.041], [0.084, 5.547, 10.068], [1.53, 2.731, 10.195], [1.503, 0.91, 10.579], [-1.64, 6.354, 10.476], [0.19, 3.858, 11.176], [3.314, 3.127, 11.221], [-3.744, 4.131, 11.195], [-1.596, 6.079, 12.326], [-0.061, 3.728, 12.759], [-3.935, 4.543, 12.724], [3.501, 2.933, 12.775], [-5.877, 5.135, 13.914], [-3.471, 6.524, 13.925], [-2.043, 4.205, 13.981], [-0.701, 1.907, 14.037], [0.354, 5.601, 14.047], [1.719, 3.286, 14.104], [1.141, 1.401, 15.44], [-1.576, 6.102, 15.434], [-2.603, 2.344, 15.485], [0.341, 5.626, 16.824], [-0.735, 1.88, 16.86], [-3.452, 6.558, 16.783], [1.69, 3.282, 16.882], [-5.876, 5.152, 16.769], [-2.087, 4.225, 16.801], [-3.981, 4.688, 18.177], [-0.2, 3.755, 18.223], [3.58, 2.816, 18.212], [-2.096, 4.214, 19.562], [1.691, 3.287, 19.639], [-5.864, 5.162, 19.533], [-0.74, 1.884, 19.64], [-3.44, 6.56, 19.563], [0.34, 5.622, 19.578]]}}], "notes_on_the_results": {"notes": ["the search could add or remove atoms at the chemical potentials given, as if from a reservoir, and the interface energy includes what that gained; had the two crystals been their only source, with pure elements left over, the same cells would give 2.11 J/m², or less if those elements reacted in turn"]}, "run_times": ["structure search with the learned potential PET-MAD, 2 runs (114 to 129 atoms): 382 to 456 s each on 16 vCPUs (AMD EPYC).", "r²SCAN relaxation in our DFT code (129 atoms): 205 s on 16 vCPUs (Intel Xeon).", "r²SCAN single point in our DFT code (129 atoms): 375 s on 16 vCPUs (AMD EPYC)."]}